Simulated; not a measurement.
{"formula": "Y(BH4)3", "space_group": "Fm-3c", "property": "spin–orbit splittings at the band edges", "method": {"name": "r²SCAN with spin–orbit coupling", "program": "dft", "known_error": "In our tests on 11 semiconductors with no atom heavier than tellurium, r²SCAN's split-off energies were typically 5% under the measured ones (in Carrier and Wei, arXiv:cond-mat/0403409), while its gaps are usually too narrow, and its spin splittings have had only one test against measurement (Sakano et al., arXiv:1205.3005)."}, "notes": ["The bands, and so the gap, were made self-consistent with spin–orbit coupling, with no atom moved.", "The crystal has an inversion, which with time reversal keeps every level twofold, so no band's spins are split.", "The remaining notes are on the crystal's structure and ground state.", "The gap in r²SCAN is typically 20 to 30% too narrow, by our tests."], "values": {"r²SCAN_gap_without_the_coupling_eV": 5.07, "r²SCAN_gap_with_the_coupling_eV": 5.05, "valence_top_at": "Γ", "conduction_bottom_at": "Γ", "valence_spin_splitting_meV": 0, "valence_spin_splitting_coefficient_α_eV_Å": 0, "conduction_split_off_energy_eV": 0.038, "conduction_spin_splitting_meV": 0, "conduction_spin_splitting_coefficient_α_eV_Å": 0}, "structure": {"cell": {"a": 10.993}, "sites": [["Y", "8b", 0, 0, 0], ["B", "24c", 0.25, 0, 0], ["H", "96i", 0, 0.0927, 0.1886]], "relaxed_in": "r²SCAN", "starting_structure": "a calculated one from the Open Quantum Materials Database"}, "ground_state": {"method": "r²SCAN", "program": "dft", "energy_above_hull_meV_per_atom": 0, "magnetic_order": "none"}, "notes_on_the_results": {"notes": ["Without the coupling, the valence edge at Γ is a threefold level. With it, the second pair of levels there lies under 1 meV lower than the first, and the third 21 meV lower. The closest fit to one threefold level has a split-off energy of 21 meV. That doesn't count as a value, since without the coupling another level lies only 295 meV beyond it, and may be among those pairs.", "Without the coupling, the conduction edge at Γ is a threefold level. With it, the edge there is fourfold, counting spins, and a twofold level lies 38 meV higher, which is the split-off energy."]}, "run_times": {"this_property": ["r²SCAN+SOC single point with band energies (32 atoms, 3×3×3 k-mesh, with a search for the band edges over many further k-points): 6 s on 16 vCPUs (AMD EPYC)."]}}